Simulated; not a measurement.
{"material": "amorphous Ti₀.₈B₀.₂O₁.₃₈N₀.₃₅ on GaN", "family": "amorphous insulators on GaN and silicon carbide", "design": {"channel": "GaN", "host": "Ti", "guest": "B", "share": 0.2, "nitrogen": 0.2}, "what": "one periodic stack of amorphous Ti₀.₈B₀.₂O₁.₃₈N₀.₃₅ and GaN(0001), with two interfaces", "formula": "Ga120Ti36B9H18N137O69", "method": "Quenched from the melt with the learned potential PET-MAD, and partly relaxed in r²SCAN with the channel's inner planes held. The barriers use this stack's line-up, HSE06 edges for the channel, and dielectric-dependent PBE0 edges for the vibrating glass. The channel is two mirrored halves, whose backs are capped with hydrogen and face each other across a gap.", "check_against_measurements": {"summary": "Barriers for holes were compared with 18 photoemission values from three groups, mostly of simple oxides on GaN. A change of insulator within one group's values was 0.63 eV off, against 1.03 eV for predicting no change, but among the metal oxides alone it was hardly better than predicting no change. Barriers for electrons failed the same check (1.6 eV off, no better than no change), and oxynitrides, the interface's own dipole and the other properties are unchecked.", "properties": {"barrier for holes": {"bar": "missed, with an error in a change of 0.63 eV, where 0.5 was allowed and predicting no change gives 1.03", "least_change_taken_as_resolved": "0.65 eV"}}, "failed": {"barrier for electrons": "an error in a change of 1.63 eV, against a bar of 0.50 and 1.60 for predicting no change"}}, "known_limit": "Against 12 measured cases on GaN and SiC, ten of this method's conduction edges were within about 0.8 eV, as often high as low. MgO's was about 3 eV too low, and that of an oxide of Al and Ti 1.5 eV too high. So a change in the barrier for electrons between insulators was no better than predicting none.", "caveats": ["By our own rule, a cell is partly crystallised if its cations' strongest Bragg peak is over half a perfect crystal's. Glassy ones have 0.15 to 0.4 of it, and some lie between.", "The hybrid's gaps of these glasses can miss those of real films by about 2 eV either way. Silica's is 9.9 eV against a measured 8.9 (Afanas'ev and Stesmans, 2000), and MgO's barriers on GaN are 2.3 eV for holes and 0.1 for electrons, against a measured 1.2 and 2.8 (Supardan and colleagues, 2019)."], "against_photoemission": "This very pair wasn't compared. In the check's TiO₂ on GaN, the insulator's conduction edge over the channel's valence edge is 0.53 eV above one group's measured value, and the barrier for holes is 0.34 eV above one group's measured value. Nitrogen moves the valence edge, and this design may miss by another amount.", "quench_ps": 14.1, "partly_crystallised": false, "strongest_bragg_peak_of_the_cations": 0.191, "barriers_ev": {"electrons": 0.887, "holes": -0.066}, "r2scan_gap_at_one_k_point_ev": 1.92, "largest_force_left_ev_angstrom": 0.171, "structure_from_learned_potential": {"lattice_angstrom": [[9.567, 5.524, 0.0], [-9.567, 5.524, 0.0], [0.0, 0.0, 46.039]], "sites_fractional": [["Ga", 0.9888, 0.4932, 0.6117], ["Ga", 0.1614, 0.8304, 0.6092], ["Ga", 0.9922, 0.993, 0.608], ["Ga", 0.1633, 0.3272, 0.609], ["Ga", 0.3272, 0.6614, 0.6073], ["Ga", 0.3303, 0.1635, 0.6091], ["Ga", 0.4965, 0.4944, 0.6124], ["Ga", 0.6585, 0.8301, 0.6057], ["Ga", 0.487, 0.9905, 0.611], ["Ga", 0.6606, 0.3238, 0.6084], ["Ga", 0.8299, 0.6593, 0.6072], ["Ga", 0.8289, 0.1621, 0.6095], ["N", 0.1568, 0.6602, 0.5965], ["N", 0.3273, 0.9967, 0.5954], ["N", 0.1613, 0.1591, 0.5956], ["N", 0.3316, 0.4943, 0.5962], ["N", 0.4914, 0.831, 0.5938], ["N", 0.4963, 0.3313, 0.5959], ["N", 0.6604, 0.6608, 0.5963], ["N", 0.8293, 0.997, 0.5943], ["N", 0.6581, 0.1545, 0.5957], ["N", 0.825, 0.4907, 0.5942], ["N", 0.9963, 0.829, 0.5947], ["N", 0.9983, 0.3311, 0.5965], ["Ga", 0.1645, 0.6654, 0.5535], ["Ga", 0.3332, 0.9998, 0.553], ["Ga", 0.1663, 0.1657, 0.5529], ["Ga", 0.334, 0.4991, 0.5533], ["Ga", 0.4987, 0.8342, 0.5522], ["Ga", 0.5, 0.3338, 0.5533], ["Ga", 0.6652, 0.6648, 0.5531], ["Ga", 0.8334, 0.0005, 0.5523], ["Ga", 0.6653, 0.1645, 0.5533], ["Ga", 0.8327, 0.4983, 0.5525], ["Ga", 0.0001, 0.8331, 0.5525], ["Ga", 0.9999, 0.3337, 0.5536], ["N", 0.0, 0.5, 0.5391], ["N", 0.1667, 0.8333, 0.5391], ["N", 0.0, 0.0, 0.5391], ["N", 0.1667, 0.3333, 0.5391], ["N", 0.3333, 0.6667, 0.5391], ["N", 0.3333, 0.1667, 0.5391], ["N", 0.5, 0.5, 0.5391], ["N", 0.6667, 0.8333, 0.5391], ["N", 0.5, 0.0, 0.5391], ["N", 0.6667, 0.3333, 0.5391], ["N", 0.8333, 0.6667, 0.5391], ["N", 0.8333, 0.1667, 0.5391], ["Ga", 0.0, 0.5, 0.4966], ["Ga", 0.1667, 0.8333, 0.4966], ["Ga", 0.0, 0.0, 0.4966], ["Ga", 0.1667, 0.3333, 0.4966], ["Ga", 0.3333, 0.6667, 0.4966], ["Ga", 0.3333, 0.1667, 0.4966], ["Ga", 0.5, 0.5, 0.4966], ["Ga", 0.6667, 0.8333, 0.4966], ["Ga", 0.5, 0.0, 0.4966], ["Ga", 0.6667, 0.3333, 0.4966], ["Ga", 0.8333, 0.6667, 0.4966], ["Ga", 0.8333, 0.1667, 0.4966], ["N", 0.1667, 0.6667, 0.4827], ["N", 0.3333, 1.0, 0.4827], ["N", 0.1667, 0.1667, 0.4827], ["N", 0.3333, 0.5, 0.4827], ["N", 0.5, 0.8333, 0.4827], ["N", 0.5, 0.3333, 0.4827], ["N", 0.6667, 0.6667, 0.4827], ["N", 0.8333, 1.0, 0.4827], ["N", 0.6667, 0.1667, 0.4827], ["N", 0.8333, 0.5, 0.4827], ["N", 0.0, 0.8333, 0.4827], ["N", 1.0, 0.3333, 0.4827], ["Ga", 0.1667, 0.6667, 0.4402], ["Ga", 0.3333, 1.0, 0.4402], ["Ga", 0.1667, 0.1667, 0.4402], ["Ga", 0.3333, 0.5, 0.4402], ["Ga", 0.5, 0.8333, 0.4402], ["Ga", 0.5, 0.3333, 0.4402], ["Ga", 0.6667, 0.6667, 0.4402], ["Ga", 0.8333, 1.0, 0.4402], ["Ga", 0.6667, 0.1667, 0.4402], ["Ga", 0.8333, 0.5, 0.4402], ["Ga", 0.0, 0.8333, 0.4402], ["Ga", 1.0, 0.3333, 0.4402], ["N", 0.0, 0.5, 0.4263], ["N", 0.1667, 0.8333, 0.4263], ["N", 0.0, 0.0, 0.4263], ["N", 0.1667, 0.3333, 0.4263], ["N", 0.3333, 0.6667, 0.4263], ["N", 0.3333, 0.1667, 0.4263], ["N", 0.5, 0.5, 0.4263], ["N", 0.6667, 0.8333, 0.4263], ["N", 0.5, 0.0, 0.4263], ["N", 0.6667, 0.3333, 0.4263], ["N", 0.8333, 0.6667, 0.4263], ["N", 0.8333, 0.1667, 0.4263], ["Ga", 0.0, 0.5, 0.3838], ["Ga", 0.1667, 0.8333, 0.3838], ["Ga", 0.0, 0.0, 0.3838], ["Ga", 0.1667, 0.3333, 0.3838], ["Ga", 0.3333, 0.6667, 0.3838], ["Ga", 0.3333, 0.1667, 0.3838], ["Ga", 0.5, 0.5, 0.3838], ["Ga", 0.6667, 0.8333, 0.3838], ["Ga", 0.5, 0.0, 0.3838], ["Ga", 0.6667, 0.3333, 0.3838], ["Ga", 0.8333, 0.6667, 0.3838], ["Ga", 0.8333, 0.1667, 0.3838], ["N", 0.1667, 0.6667, 0.3699], ["N", 0.3333, 1.0, 0.3699], ["N", 0.1667, 0.1667, 0.3699], ["N", 0.3333, 0.5, 0.3699], ["N", 0.5, 0.8333, 0.3699], ["N", 0.5, 0.3333, 0.3699], ["N", 0.6667, 0.6667, 0.3699], ["N", 0.8333, 1.0, 0.3699], ["N", 0.6667, 0.1667, 0.3699], ["N", 0.8333, 0.5, 0.3699], ["N", 0.0, 0.8333, 0.3699], ["N", 1.0, 0.3333, 0.3699], ["H", 0.3333, 1.0, 0.3477], ["H", 0.1667, 0.1667, 0.3477], ["H", 0.3333, 0.5, 0.3477], ["H", 0.5, 0.8333, 0.3477], ["H", 0.6667, 0.6667, 0.3477], ["H", 0.6667, 0.1667, 0.3477], ["H", 0.8333, 0.5, 0.3477], ["H", 0.0, 0.8333, 0.3477], ["H", 1.0, 0.3333, 0.3477], ["Ga", 0.9966, 0.5008, 0.0004], ["Ga", 0.1652, 0.8407, 0.9999], ["Ga", 0.9969, 0.0017, 0.0011], ["Ga", 0.1636, 0.3354, 0.9987], ["Ga", 0.3307, 0.6688, 0.0023], ["Ga", 0.3337, 0.1701, 0.0007], ["Ga", 0.4922, 0.4997, 0.9986], ["Ga", 0.6628, 0.8358, 0.999], ["Ga", 0.4971, 0.001, 0.0015], ["Ga", 0.6628, 0.3349, 0.0013], ["Ga", 0.8326, 0.6686, 0.0008], ["Ga", 0.8313, 0.169, 0.9993], ["N", 0.1627, 0.6711, 0.0131], ["N", 0.3321, 0.0028, 0.0147], ["N", 0.165, 0.1693, 0.0129], ["N", 0.3279, 0.5004, 0.0143], ["N", 0.4993, 0.8354, 0.0149], ["N", 0.4979, 0.3375, 0.0147], ["N", 0.6625, 0.6676, 0.0121], ["N", 0.8294, 0.0016, 0.0136], ["N", 0.6655, 0.1679, 0.0139], ["N", 0.8307, 0.5012, 0.0141], ["N", 0.9981, 0.8365, 0.0148], ["N", 0.9975, 0.3334, 0.0138], ["Ga", 0.1659, 0.6675, 0.0562], ["Ga", 0.3331, 0.0003, 0.0567], ["Ga", 0.1667, 0.1675, 0.056], ["Ga", 0.3327, 0.4994, 0.0564], ["Ga", 0.5007, 0.8339, 0.0568], ["Ga", 0.4998, 0.3341, 0.0566], ["Ga", 0.6656, 0.6666, 0.0556], ["Ga", 0.8325, 0.0002, 0.0562], ["Ga", 0.6671, 0.1668, 0.0564], ["Ga", 0.8331, 0.5001, 0.0565], ["Ga", 0.0002, 0.8339, 0.0567], ["Ga", 0.9999, 0.3329, 0.0561], ["N", 0.0, 0.5, 0.0703], ["N", 0.1667, 0.8333, 0.0703], ["N", 0.0, 0.0, 0.0703], ["N", 0.1667, 0.3333, 0.0703], ["N", 0.3333, 0.6667, 0.0703], ["N", 0.3333, 0.1667, 0.0703], ["N", 0.5, 0.5, 0.0703], ["N", 0.6667, 0.8333, 0.0703], ["N", 0.5, 0.0, 0.0703], ["N", 0.6667, 0.3333, 0.0703], ["N", 0.8333, 0.6667, 0.0703], ["N", 0.8333, 0.1667, 0.0703], ["Ga", 0.0, 0.5, 0.1128], ["Ga", 0.1667, 0.8333, 0.1128], ["Ga", 0.0, 0.0, 0.1128], ["Ga", 0.1667, 0.3333, 0.1128], ["Ga", 0.3333, 0.6667, 0.1128], ["Ga", 0.3333, 0.1667, 0.1128], ["Ga", 0.5, 0.5, 0.1128], ["Ga", 0.6667, 0.8333, 0.1128], ["Ga", 0.5, 0.0, 0.1128], ["Ga", 0.6667, 0.3333, 0.1128], ["Ga", 0.8333, 0.6667, 0.1128], ["Ga", 0.8333, 0.1667, 0.1128], ["N", 0.1667, 0.6667, 0.1267], ["N", 0.3333, 1.0, 0.1267], ["N", 0.1667, 0.1667, 0.1267], ["N", 0.3333, 0.5, 0.1267], ["N", 0.5, 0.8333, 0.1267], ["N", 0.5, 0.3333, 0.1267], ["N", 0.6667, 0.6667, 0.1267], ["N", 0.8333, 1.0, 0.1267], ["N", 0.6667, 0.1667, 0.1267], ["N", 0.8333, 0.5, 0.1267], ["N", 0.0, 0.8333, 0.1267], ["N", 1.0, 0.3333, 0.1267], ["Ga", 0.1667, 0.6667, 0.1692], ["Ga", 0.3333, 1.0, 0.1692], ["Ga", 0.1667, 0.1667, 0.1692], ["Ga", 0.3333, 0.5, 0.1692], ["Ga", 0.5, 0.8333, 0.1692], ["Ga", 0.5, 0.3333, 0.1692], ["Ga", 0.6667, 0.6667, 0.1692], ["Ga", 0.8333, 1.0, 0.1692], ["Ga", 0.6667, 0.1667, 0.1692], ["Ga", 0.8333, 0.5, 0.1692], ["Ga", 0.0, 0.8333, 0.1692], ["Ga", 1.0, 0.3333, 0.1692], ["N", 0.0, 0.5, 0.1831], ["N", 0.1667, 0.8333, 0.1831], ["N", 0.0, 0.0, 0.1831], ["N", 0.1667, 0.3333, 0.1831], ["N", 0.3333, 0.6667, 0.1831], ["N", 0.3333, 0.1667, 0.1831], ["N", 0.5, 0.5, 0.1831], ["N", 0.6667, 0.8333, 0.1831], ["N", 0.5, 0.0, 0.1831], ["N", 0.6667, 0.3333, 0.1831], ["N", 0.8333, 0.6667, 0.1831], ["N", 0.8333, 0.1667, 0.1831], ["Ga", 0.0, 0.5, 0.2256], ["Ga", 0.1667, 0.8333, 0.2256], ["Ga", 0.0, 0.0, 0.2256], ["Ga", 0.1667, 0.3333, 0.2256], ["Ga", 0.3333, 0.6667, 0.2256], ["Ga", 0.3333, 0.1667, 0.2256], ["Ga", 0.5, 0.5, 0.2256], ["Ga", 0.6667, 0.8333, 0.2256], ["Ga", 0.5, 0.0, 0.2256], ["Ga", 0.6667, 0.3333, 0.2256], ["Ga", 0.8333, 0.6667, 0.2256], ["Ga", 0.8333, 0.1667, 0.2256], ["N", 0.1667, 0.6667, 0.2396], ["N", 0.3333, 1.0, 0.2396], ["N", 0.1667, 0.1667, 0.2396], ["N", 0.3333, 0.5, 0.2396], ["N", 0.5, 0.8333, 0.2396], ["N", 0.5, 0.3333, 0.2396], ["N", 0.6667, 0.6667, 0.2396], ["N", 0.8333, 1.0, 0.2396], ["N", 0.6667, 0.1667, 0.2396], ["N", 0.8333, 0.5, 0.2396], ["N", 0.0, 0.8333, 0.2396], ["N", 1.0, 0.3333, 0.2396], ["H", 0.3333, 1.0, 0.2617], ["H", 0.1667, 0.1667, 0.2617], ["H", 0.3333, 0.5, 0.2617], ["H", 0.5, 0.8333, 0.2617], ["H", 0.6667, 0.6667, 0.2617], ["H", 0.6667, 0.1667, 0.2617], ["H", 0.8333, 0.5, 0.2617], ["H", 0.0, 0.8333, 0.2617], ["H", 1.0, 0.3333, 0.2617], ["N", 0.9307, 0.4691, 0.6512], ["O", 0.1219, 0.5888, 0.8622], ["Ti", 0.4164, 0.9806, 0.8488], ["Ti", 0.4324, 0.4983, 0.8215], ["O", 0.3435, 0.3381, 0.9098], ["O", 0.3576, 0.1799, 0.6498], ["O", 0.5515, 0.5322, 0.7914], ["O", 0.5032, 0.1716, 0.9186], ["Ti", 0.3067, 0.459, 0.932], ["O", 0.2679, 0.8266, 0.6942], ["O", 0.3304, 0.8507, 0.9171], ["O", 0.499, 0.4737, 0.6547], ["Ti", 0.2838, 0.6538, 0.836], ["O", 0.634, 0.1098, 0.8533], ["Ti", 0.1367, 0.7729, 0.7258], ["O", 0.8128, 0.6432, 0.7544], ["O", 0.8898, 0.1086, 0.7545], ["O", 0.1499, 0.4709, 0.9142], ["O", 0.0139, 0.7962, 0.7054], ["O", 0.6272, 0.0077, 0.9147], ["O", 0.6444, 0.325, 0.8616], ["O", 0.8315, 0.3312, 0.8351], ["O", 0.6592, 0.1821, 0.6949], ["O", 0.2473, 0.3791, 0.8009], ["O", 0.1987, 0.861, 0.8628], ["Ti", 0.4913, 0.6985, 0.8759], ["N", 0.428, 0.9585, 0.6548], ["Ti", 0.8332, 0.9849, 0.9372], ["O", 0.151, 0.3444, 0.958], ["O", 0.3529, 0.6821, 0.6461], ["O", 0.9915, 0.4813, 0.9607], ["Ti", 0.7344, 0.9717, 0.7316], ["O", 0.8722, 0.6895, 0.9617], ["N", 0.4512, 0.4674, 0.9583], ["N", 0.862, 0.8553, 0.915], ["O", 0.3516, 0.5923, 0.7521], ["O", 0.2239, 0.9932, 0.737], ["O", 0.9195, 0.0647, 0.7025], ["Ti", 0.8275, 0.5138, 0.7313], ["Ti", 0.9934, 0.3647, 0.9356], ["N", 0.8454, 0.6472, 0.648], ["B", 0.0978, 0.6936, 0.794], ["N", 0.7265, 0.3456, 0.7466], ["O", 0.8789, 0.5659, 0.8667], ["B", 0.7039, 0.2564, 0.8485], ["O", 0.0419, 0.7236, 0.912], ["Ti", 0.8081, 0.9949, 0.6686], ["N", 0.0035, 0.699, 0.8157], ["Ti", 0.9891, 0.8209, 0.9387], ["O", 0.3554, 0.6899, 0.9625], ["Ti", 0.5037, 0.1509, 0.6722], ["Ti", 0.0555, 0.8598, 0.8387], ["O", 0.6443, 0.8506, 0.6451], ["Ti", 0.5865, 0.1777, 0.7351], ["O", 0.6429, 0.3185, 0.9613], ["B", 0.906, 0.0916, 0.8189], ["O", 0.7834, 0.8106, 0.8001], ["O", 0.1289, 0.9806, 0.8094], ["Ti", 0.9646, 0.5298, 0.8378], ["Ti", 0.4068, 0.5497, 0.7195], ["O", 0.1969, 0.3052, 0.6482], ["O", 0.3902, 0.1188, 0.8625], ["Ti", 0.2893, 0.1882, 0.8782], ["O", 0.3348, 0.5435, 0.8566], ["Ti", 0.7435, 0.8139, 0.838], ["Ti", 0.2131, 0.1943, 0.8167], ["Ti", 0.4855, 0.8144, 0.668], ["O", 0.9673, 0.3366, 0.7047], ["B", 0.8602, 0.5372, 0.6625], ["O", 0.8901, 0.1103, 0.9031], ["O", 0.3849, 0.6372, 0.8059], ["Ti", 0.1829, 0.7385, 0.8916], ["Ti", 0.3123, 0.2966, 0.6721], ["O", 0.6573, 0.9428, 0.6931], ["B", 0.0048, 0.1405, 0.7702], ["O", 0.3277, 0.187, 0.791], ["O", 0.5594, 0.5236, 0.7145], ["N", 0.4124, 0.8036, 0.861], ["O", 0.5847, 0.64, 0.8456], ["O", 0.2208, 0.046, 0.9096], ["Ti", 0.6927, 0.6836, 0.7711], ["N", 0.0301, 0.5708, 0.7277], ["O", 0.3605, 0.9428, 0.8133], ["Ti", 0.4707, 0.8291, 0.9398], ["O", 0.9697, 0.9882, 0.9607], ["O", 0.4424, 0.6615, 0.914], ["Ti", 0.2925, 0.0112, 0.7792], ["O", 0.6633, 0.7958, 0.7464], ["N", 0.0133, 0.1475, 0.8013], ["N", 0.6924, 0.8548, 0.8787], ["O", 0.1375, 0.1085, 0.8561], ["O", 0.6579, 0.8648, 0.958], ["O", 0.646, 0.2805, 0.6477], ["Ti", 0.0731, 0.2228, 0.7196], ["B", 0.2784, 0.8743, 0.6661], ["Ti", 0.826, 0.2974, 0.6728], ["O", 0.1936, 0.1392, 0.7006], ["O", 0.1229, 0.1775, 0.7536], ["N", 0.8883, 0.8285, 0.8598], ["O", 0.629, 0.0352, 0.7431], ["B", 0.0268, 0.439, 0.7267], ["O", 0.8305, 0.1723, 0.9578], ["B", 0.2798, 0.099, 0.7161], ["O", 0.807, 0.0285, 0.8367], ["Ti", 0.3267, 0.0254, 0.9357], ["O", 0.1575, 0.7861, 0.7706], ["N", 0.1265, 0.581, 0.802], ["Ti", 0.6611, 0.573, 0.6808], ["Ti", 0.7497, 0.4321, 0.8914], ["O", 0.362, 0.3264, 0.8423], ["O", 0.6383, 0.4712, 0.9128], ["O", 0.4401, 0.6902, 0.6975], ["N", 0.4249, 0.1697, 0.7074], ["Ti", 0.4996, 0.3505, 0.9384], ["O", 0.1615, 0.8485, 0.6504], ["O", 0.4864, 0.9912, 0.9608], ["Ti", 0.9401, 0.8112, 0.6709], ["O", 0.088, 0.3947, 0.7474], ["O", 0.2574, 0.3845, 0.7046], ["B", 0.8222, 0.844, 0.8858], ["O", 0.3547, 0.1739, 0.9607], ["Ti", 0.6662, 0.1901, 0.9359], ["Ti", 0.2202, 0.5038, 0.7797], ["N", 0.8105, 0.3202, 0.9125], ["O", 0.1679, 0.8904, 0.9605], ["N", 0.837, 0.1599, 0.6509], ["O", 0.9527, 0.9597, 0.6483], ["N", 0.778, 0.4945, 0.6894], ["O", 0.7707, 0.7693, 0.686], ["Ti", 0.7327, 0.0449, 0.8819], ["O", 0.4595, 0.0896, 0.7654]]}, "structure_after_r2scan": {"lattice_angstrom": [[9.567, 5.524, 0.0], [-9.567, 5.524, 0.0], [0.0, 0.0, 46.039]], "sites_fractional": [["Ga", 0.9943, 0.4939, 0.6116], ["Ga", 0.1661, 0.8318, 0.6094], ["Ga", 0.9967, 0.9939, 0.6079], ["Ga", 0.1677, 0.3276, 0.6091], ["Ga", 0.3328, 0.6627, 0.6084], ["Ga", 0.3348, 0.164, 0.6095], ["Ga", 0.5008, 0.495, 0.6125], ["Ga", 0.6626, 0.8314, 0.6065], ["Ga", 0.4913, 0.9916, 0.6114], ["Ga", 0.6644, 0.325, 0.609], ["Ga", 0.8348, 0.66, 0.6075], ["Ga", 0.8331, 0.1636, 0.6099], ["N", 0.1628, 0.6619, 0.5968], ["N", 0.3315, 0.9976, 0.5954], ["N", 0.1658, 0.1598, 0.5956], ["N", 0.3357, 0.4956, 0.5964], ["N", 0.4959, 0.8318, 0.5942], ["N", 0.4999, 0.3318, 0.5958], ["N", 0.6649, 0.6622, 0.5966], ["N", 0.8331, 0.9979, 0.5945], ["N", 0.662, 0.1558, 0.5959], ["N", 0.8294, 0.4911, 0.5943], ["N", 0.0005, 0.8298, 0.5947], ["N", 0.0024, 0.3316, 0.5963], ["Ga", 0.1655, 0.6656, 0.5538], ["Ga", 0.3337, 1.0, 0.5532], ["Ga", 0.1669, 0.1658, 0.5531], ["Ga", 0.3344, 0.4995, 0.5536], ["Ga", 0.4992, 0.8343, 0.5526], ["Ga", 0.5004, 0.3338, 0.5535], ["Ga", 0.6657, 0.6651, 0.5534], ["Ga", 0.8336, 0.0006, 0.5526], ["Ga", 0.6656, 0.1645, 0.5536], ["Ga", 0.8329, 0.4982, 0.5527], ["Ga", 0.0006, 0.8332, 0.5526], ["Ga", 0.0004, 0.3337, 0.5536], ["N", 0.0, 0.5, 0.5391], ["N", 0.1667, 0.8333, 0.5391], ["N", 0.0, 0.0, 0.5391], ["N", 0.1667, 0.3333, 0.5391], ["N", 0.3333, 0.6667, 0.5391], ["N", 0.3333, 0.1667, 0.5391], ["N", 0.5, 0.5, 0.5391], ["N", 0.6667, 0.8333, 0.5391], ["N", 0.5, 0.0, 0.5391], ["N", 0.6667, 0.3333, 0.5391], ["N", 0.8333, 0.6667, 0.5391], ["N", 0.8333, 0.1667, 0.5391], ["Ga", 0.0, 0.5, 0.4966], ["Ga", 0.1667, 0.8333, 0.4966], ["Ga", 0.0, 0.0, 0.4966], ["Ga", 0.1667, 0.3333, 0.4966], ["Ga", 0.3333, 0.6667, 0.4966], ["Ga", 0.3333, 0.1667, 0.4966], ["Ga", 0.5, 0.5, 0.4966], ["Ga", 0.6667, 0.8333, 0.4966], ["Ga", 0.5, 0.0, 0.4966], ["Ga", 0.6667, 0.3333, 0.4966], ["Ga", 0.8333, 0.6667, 0.4966], ["Ga", 0.8333, 0.1667, 0.4966], ["N", 0.1667, 0.6667, 0.4827], ["N", 0.3333, 1.0, 0.4827], ["N", 0.1667, 0.1667, 0.4827], ["N", 0.3333, 0.5, 0.4827], ["N", 0.5, 0.8333, 0.4827], ["N", 0.5, 0.3333, 0.4827], ["N", 0.6667, 0.6667, 0.4827], ["N", 0.8333, 1.0, 0.4827], ["N", 0.6667, 0.1667, 0.4827], ["N", 0.8333, 0.5, 0.4827], ["N", 0.0, 0.8333, 0.4827], ["N", 1.0, 0.3333, 0.4827], ["Ga", 0.1667, 0.6667, 0.4402], ["Ga", 0.3333, 1.0, 0.4402], ["Ga", 0.1667, 0.1667, 0.4402], ["Ga", 0.3333, 0.5, 0.4402], ["Ga", 0.5, 0.8333, 0.4402], ["Ga", 0.5, 0.3333, 0.4402], ["Ga", 0.6667, 0.6667, 0.4402], ["Ga", 0.8333, 1.0, 0.4402], ["Ga", 0.6667, 0.1667, 0.4402], ["Ga", 0.8333, 0.5, 0.4402], ["Ga", 0.0, 0.8333, 0.4402], ["Ga", 1.0, 0.3333, 0.4402], ["N", 0.0, 0.5, 0.4263], ["N", 0.1667, 0.8333, 0.4263], ["N", 0.0, 0.0, 0.4263], ["N", 0.1667, 0.3333, 0.4263], ["N", 0.3333, 0.6667, 0.4263], ["N", 0.3333, 0.1667, 0.4263], ["N", 0.5, 0.5, 0.4263], ["N", 0.6667, 0.8333, 0.4263], ["N", 0.5, 0.0, 0.4263], ["N", 0.6667, 0.3333, 0.4263], ["N", 0.8333, 0.6667, 0.4263], ["N", 0.8333, 0.1667, 0.4263], ["Ga", 0.0, 0.5, 0.3838], ["Ga", 0.1667, 0.8333, 0.3838], ["Ga", 0.0, 0.0, 0.3838], ["Ga", 0.1667, 0.3333, 0.3838], ["Ga", 0.3333, 0.6667, 0.3838], ["Ga", 0.3333, 0.1667, 0.3838], ["Ga", 0.5, 0.5, 0.3838], ["Ga", 0.6667, 0.8333, 0.3838], ["Ga", 0.5, 0.0, 0.3838], ["Ga", 0.6667, 0.3333, 0.3838], ["Ga", 0.8333, 0.6667, 0.3838], ["Ga", 0.8333, 0.1667, 0.3838], ["N", 0.1667, 0.6667, 0.3699], ["N", 0.3333, 1.0, 0.3699], ["N", 0.1667, 0.1667, 0.3699], ["N", 0.3333, 0.5, 0.3699], ["N", 0.5, 0.8333, 0.3699], ["N", 0.5, 0.3333, 0.3699], ["N", 0.6667, 0.6667, 0.3699], ["N", 0.8333, 1.0, 0.3699], ["N", 0.6667, 0.1667, 0.3699], ["N", 0.8333, 0.5, 0.3699], ["N", 0.0, 0.8333, 0.3699], ["N", 1.0, 0.3333, 0.3699], ["H", 0.3333, 1.0, 0.3477], ["H", 0.1667, 0.1667, 0.3477], ["H", 0.3333, 0.5, 0.3477], ["H", 0.5, 0.8333, 0.3477], ["H", 0.6667, 0.6667, 0.3477], ["H", 0.6667, 0.1667, 0.3477], ["H", 0.8333, 0.5, 0.3477], ["H", 0.0, 0.8333, 0.3477], ["H", 1.0, 0.3333, 0.3477], ["Ga", 0.9999, 0.5039, 0.0012], ["Ga", 0.1699, 0.8432, 0.0002], ["Ga", 0.001, 0.0042, 0.0012], ["Ga", 0.1679, 0.34, 0.9974], ["Ga", 0.3362, 0.6706, 0.0015], ["Ga", 0.3383, 0.1719, 0.0002], ["Ga", 0.4993, 0.502, 0.9996], ["Ga", 0.6681, 0.8388, 0.9986], ["Ga", 0.5004, 0.0018, 0.0011], ["Ga", 0.6674, 0.3358, 0.0011], ["Ga", 0.8372, 0.6711, 0.0012], ["Ga", 0.8345, 0.171, 0.999], ["N", 0.1685, 0.6734, 0.0131], ["N", 0.3366, 0.0051, 0.0148], ["N", 0.1698, 0.1737, 0.0123], ["N", 0.3323, 0.5017, 0.014], ["N", 0.5035, 0.8369, 0.0146], ["N", 0.5026, 0.3382, 0.0148], ["N", 0.6678, 0.6713, 0.0126], ["N", 0.8336, 0.0044, 0.0137], ["N", 0.6684, 0.1687, 0.0139], ["N", 0.8336, 0.5028, 0.0146], ["N", 0.003, 0.8394, 0.015], ["N", 0.0018, 0.3358, 0.0135], ["Ga", 0.1671, 0.668, 0.0561], ["Ga", 0.3338, 0.0007, 0.0566], ["Ga", 0.1675, 0.1684, 0.0556], ["Ga", 0.3327, 0.4993, 0.0562], ["Ga", 0.5011, 0.8341, 0.0566], ["Ga", 0.5003, 0.334, 0.0566], ["Ga", 0.6665, 0.6674, 0.0557], ["Ga", 0.8327, 0.0004, 0.0561], ["Ga", 0.6672, 0.1668, 0.0563], ["Ga", 0.8331, 0.5001, 0.0567], ["Ga", 0.0007, 0.8343, 0.0568], ["Ga", 0.0005, 0.333, 0.0559], ["N", 0.0, 0.5, 0.0703], ["N", 0.1667, 0.8333, 0.0703], ["N", 0.0, 0.0, 0.0703], ["N", 0.1667, 0.3333, 0.0703], ["N", 0.3333, 0.6667, 0.0703], ["N", 0.3333, 0.1667, 0.0703], ["N", 0.5, 0.5, 0.0703], ["N", 0.6667, 0.8333, 0.0703], ["N", 0.5, 0.0, 0.0703], ["N", 0.6667, 0.3333, 0.0703], ["N", 0.8333, 0.6667, 0.0703], ["N", 0.8333, 0.1667, 0.0703], ["Ga", 0.0, 0.5, 0.1128], ["Ga", 0.1667, 0.8333, 0.1128], ["Ga", 0.0, 0.0, 0.1128], ["Ga", 0.1667, 0.3333, 0.1128], ["Ga", 0.3333, 0.6667, 0.1128], ["Ga", 0.3333, 0.1667, 0.1128], ["Ga", 0.5, 0.5, 0.1128], ["Ga", 0.6667, 0.8333, 0.1128], ["Ga", 0.5, 0.0, 0.1128], ["Ga", 0.6667, 0.3333, 0.1128], ["Ga", 0.8333, 0.6667, 0.1128], ["Ga", 0.8333, 0.1667, 0.1128], ["N", 0.1667, 0.6667, 0.1267], ["N", 0.3333, 1.0, 0.1267], ["N", 0.1667, 0.1667, 0.1267], ["N", 0.3333, 0.5, 0.1267], ["N", 0.5, 0.8333, 0.1267], ["N", 0.5, 0.3333, 0.1267], ["N", 0.6667, 0.6667, 0.1267], ["N", 0.8333, 1.0, 0.1267], ["N", 0.6667, 0.1667, 0.1267], ["N", 0.8333, 0.5, 0.1267], ["N", 0.0, 0.8333, 0.1267], ["N", 1.0, 0.3333, 0.1267], ["Ga", 0.1667, 0.6667, 0.1692], ["Ga", 0.3333, 1.0, 0.1692], ["Ga", 0.1667, 0.1667, 0.1692], ["Ga", 0.3333, 0.5, 0.1692], ["Ga", 0.5, 0.8333, 0.1692], ["Ga", 0.5, 0.3333, 0.1692], ["Ga", 0.6667, 0.6667, 0.1692], ["Ga", 0.8333, 1.0, 0.1692], ["Ga", 0.6667, 0.1667, 0.1692], ["Ga", 0.8333, 0.5, 0.1692], ["Ga", 0.0, 0.8333, 0.1692], ["Ga", 1.0, 0.3333, 0.1692], ["N", 0.0, 0.5, 0.1831], ["N", 0.1667, 0.8333, 0.1831], ["N", 0.0, 0.0, 0.1831], ["N", 0.1667, 0.3333, 0.1831], ["N", 0.3333, 0.6667, 0.1831], ["N", 0.3333, 0.1667, 0.1831], ["N", 0.5, 0.5, 0.1831], ["N", 0.6667, 0.8333, 0.1831], ["N", 0.5, 0.0, 0.1831], ["N", 0.6667, 0.3333, 0.1831], ["N", 0.8333, 0.6667, 0.1831], ["N", 0.8333, 0.1667, 0.1831], ["Ga", 0.0, 0.5, 0.2256], ["Ga", 0.1667, 0.8333, 0.2256], ["Ga", 0.0, 0.0, 0.2256], ["Ga", 0.1667, 0.3333, 0.2256], ["Ga", 0.3333, 0.6667, 0.2256], ["Ga", 0.3333, 0.1667, 0.2256], ["Ga", 0.5, 0.5, 0.2256], ["Ga", 0.6667, 0.8333, 0.2256], ["Ga", 0.5, 0.0, 0.2256], ["Ga", 0.6667, 0.3333, 0.2256], ["Ga", 0.8333, 0.6667, 0.2256], ["Ga", 0.8333, 0.1667, 0.2256], ["N", 0.1667, 0.6667, 0.2396], ["N", 0.3333, 1.0, 0.2396], ["N", 0.1667, 0.1667, 0.2396], ["N", 0.3333, 0.5, 0.2396], ["N", 0.5, 0.8333, 0.2396], ["N", 0.5, 0.3333, 0.2396], ["N", 0.6667, 0.6667, 0.2396], ["N", 0.8333, 1.0, 0.2396], ["N", 0.6667, 0.1667, 0.2396], ["N", 0.8333, 0.5, 0.2396], ["N", 0.0, 0.8333, 0.2396], ["N", 1.0, 0.3333, 0.2396], ["H", 0.3333, 1.0, 0.2617], ["H", 0.1667, 0.1667, 0.2617], ["H", 0.3333, 0.5, 0.2617], ["H", 0.5, 0.8333, 0.2617], ["H", 0.6667, 0.6667, 0.2617], ["H", 0.6667, 0.1667, 0.2617], ["H", 0.8333, 0.5, 0.2617], ["H", 0.0, 0.8333, 0.2617], ["H", 1.0, 0.3333, 0.2617], ["N", 0.945, 0.472, 0.6514], ["O", 0.1449, 0.5749, 0.859], ["Ti", 0.4227, 0.9712, 0.8496], ["Ti", 0.4602, 0.4998, 0.822], ["O", 0.3676, 0.3517, 0.911], ["O", 0.366, 0.1791, 0.65], ["O", 0.5796, 0.5379, 0.7915], ["O", 0.5148, 0.1766, 0.9188], ["Ti", 0.3484, 0.4801, 0.9348], ["O", 0.2822, 0.8297, 0.6938], ["O", 0.3347, 0.8399, 0.9176], ["O", 0.5088, 0.4755, 0.6545], ["Ti", 0.3106, 0.6626, 0.8355], ["O", 0.6474, 0.1069, 0.8531], ["Ti", 0.1519, 0.7767, 0.7253], ["O", 0.837, 0.6531, 0.7538], ["O", 0.9345, 0.1182, 0.7527], ["O", 0.152, 0.5285, 0.9139], ["O", 0.0286, 0.7989, 0.7049], ["O", 0.6353, 0.0089, 0.9142], ["O", 0.6645, 0.3252, 0.8613], ["O", 0.8473, 0.323, 0.8346], ["O", 0.6742, 0.1886, 0.695], ["O", 0.2736, 0.3773, 0.8027], ["O", 0.2168, 0.8346, 0.8638], ["Ti", 0.5141, 0.6962, 0.8753], ["N", 0.4384, 0.9622, 0.6544], ["Ti", 0.845, 0.9858, 0.9366], ["O", 0.1672, 0.3687, 0.9563], ["O", 0.3663, 0.6849, 0.6471], ["O", 0.992, 0.4913, 0.9617], ["Ti", 0.7642, 0.9828, 0.7316], ["O", 0.8779, 0.6913, 0.9625], ["N", 0.4748, 0.4735, 0.9591], ["N", 0.8816, 0.8601, 0.9157], ["O", 0.3895, 0.5793, 0.7537], ["O", 0.2361, 0.9928, 0.7372], ["O", 0.9359, 0.0696, 0.7016], ["Ti", 0.8436, 0.5183, 0.7314], ["Ti", 0.0132, 0.3927, 0.9354], ["N", 0.8583, 0.65, 0.6478], ["B", 0.1167, 0.687, 0.7927], ["N", 0.7358, 0.3515, 0.7474], ["O", 0.9156, 0.5667, 0.8662], ["B", 0.7202, 0.2521, 0.8482], ["O", 0.0475, 0.7192, 0.914], ["Ti", 0.82, 0.998, 0.6688], ["N", 0.019, 0.6848, 0.8141], ["Ti", 0.0002, 0.8211, 0.9398], ["O", 0.3705, 0.6816, 0.9621], ["Ti", 0.5168, 0.1547, 0.6726], ["Ti", 0.0707, 0.8324, 0.8408], ["O", 0.6537, 0.8544, 0.6459], ["Ti", 0.6067, 0.1813, 0.7351], ["O", 0.6575, 0.3216, 0.9611], ["B", 0.9341, 0.0916, 0.8188], ["O", 0.8142, 0.8124, 0.8009], ["O", 0.1499, 0.978, 0.8177], ["Ti", 0.9912, 0.5177, 0.835], ["Ti", 0.4254, 0.5491, 0.7184], ["O", 0.205, 0.3069, 0.6478], ["O", 0.3911, 0.1083, 0.8615], ["Ti", 0.3117, 0.1983, 0.8797], ["O", 0.3611, 0.5471, 0.8559], ["Ti", 0.7708, 0.8153, 0.8383], ["Ti", 0.2401, 0.1942, 0.8191], ["Ti", 0.4954, 0.8173, 0.6697], ["O", 0.9842, 0.3396, 0.7055], ["B", 0.8752, 0.5412, 0.6626], ["O", 0.8961, 0.1086, 0.9029], ["O", 0.4076, 0.637, 0.8056], ["Ti", 0.1791, 0.7024, 0.8961], ["Ti", 0.3225, 0.2988, 0.6712], ["O", 0.6729, 0.9473, 0.6944], ["B", 0.0454, 0.1508, 0.7703], ["O", 0.3435, 0.172, 0.7923], ["O", 0.5812, 0.5305, 0.7138], ["N", 0.4506, 0.8091, 0.8599], ["O", 0.6126, 0.6419, 0.8459], ["O", 0.2345, 0.0498, 0.9098], ["Ti", 0.7173, 0.691, 0.7716], ["N", 0.0447, 0.5735, 0.7274], ["O", 0.37, 0.9239, 0.8138], ["Ti", 0.4796, 0.829, 0.9389], ["O", 0.9804, 0.9952, 0.961], ["O", 0.462, 0.6642, 0.9142], ["Ti", 0.3112, 0.0005, 0.7794], ["O", 0.6931, 0.8108, 0.7479], ["N", 0.0422, 0.1456, 0.8012], ["N", 0.716, 0.8542, 0.8793], ["O", 0.1625, 0.149, 0.8593], ["O", 0.6701, 0.8687, 0.9579], ["O", 0.6558, 0.2879, 0.6481], ["Ti", 0.0928, 0.2257, 0.7204], ["B", 0.2902, 0.8783, 0.6657], ["Ti", 0.8449, 0.3031, 0.6738], ["O", 0.2082, 0.1413, 0.701], ["O", 0.1666, 0.201, 0.7544], ["N", 0.911, 0.8243, 0.8613], ["O", 0.6763, 0.0618, 0.745], ["B", 0.0478, 0.4449, 0.7269], ["O", 0.8338, 0.1776, 0.9581], ["B", 0.2929, 0.0993, 0.7165], ["O", 0.8343, 0.03, 0.8367], ["Ti", 0.3379, 0.028, 0.9359], ["O", 0.1762, 0.7849, 0.7701], ["N", 0.1504, 0.5785, 0.8006], ["Ti", 0.6785, 0.5779, 0.6799], ["Ti", 0.7746, 0.4413, 0.8894], ["O", 0.4008, 0.332, 0.8422], ["O", 0.6605, 0.4753, 0.9124], ["O", 0.4523, 0.6994, 0.7], ["N", 0.4378, 0.1674, 0.7079], ["Ti", 0.5256, 0.3524, 0.9373], ["O", 0.1713, 0.8511, 0.6504], ["O", 0.4899, 0.9859, 0.9607], ["Ti", 0.9555, 0.8154, 0.6705], ["O", 0.1157, 0.4062, 0.7469], ["O", 0.2748, 0.3872, 0.7035], ["B", 0.8438, 0.8437, 0.8863], ["O", 0.3675, 0.1767, 0.9608], ["Ti", 0.6862, 0.1921, 0.9347], ["Ti", 0.2495, 0.5008, 0.7804], ["N", 0.8279, 0.3286, 0.9124], ["O", 0.1788, 0.8934, 0.961], ["N", 0.847, 0.1634, 0.6511], ["O", 0.9639, 0.9632, 0.6481], ["N", 0.7958, 0.5007, 0.6896], ["O", 0.7855, 0.7728, 0.6858], ["Ti", 0.7415, 0.0368, 0.8807], ["O", 0.4722, 0.0713, 0.764]]}, "definitions": "The barrier for holes is the channel's valence edge less the insulator's, and that for electrons is the insulator's conduction edge less the channel's. By our own rule, the glass's valence edge passes over one filled level for every 20 anions, which in oxides usually puts it 0.2 to 0.7 eV under the highest, and with nitrogen can put it further. Its conduction edge passes over up to as many empty levels that are spread over fewer than ten atoms.", "run_times": ["r²SCAN and HSE06 on the channel's crystal (4 atoms): 11 s on 16 vCPUs (Intel Xeon).", "melt, quench and vibrations of the glass with PET-MAD, 6 runs (109 atoms): 2,207 to 2,312 s each on 4 vCPUs (AMD EPYC).", "r²SCAN relaxation of the glass in the DFT code, 6 runs (109 atoms): 179 to 1,024 s each on 16 vCPUs (AMD EPYC, Intel Xeon).", "levels of the glass in the DFT code, once with HSE06 and twice with dielectric-dependent PBE0, 6 runs (109 atoms): 311 to 602 s each on 16 vCPUs (AMD EPYC, Intel Xeon).", "melt and quench of the insulator on the channel with PET-MAD, 10 runs (299 atoms): 1,542 to 3,973 s each on 16 vCPUs (AMD EPYC).", "r²SCAN relaxation of the stack in the DFT code, 10 runs (389 atoms): 421 to 903 s each on 16 vCPUs (AMD EPYC, Intel Xeon)."]}